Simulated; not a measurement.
{"formula": "LaMn2B6", "space_group": "Immm", "property": "Bader charges", "method": {"name": "r²SCAN, with Bader's analysis of the density", "program": "our DFT code", "known_error": "In our tests on over 100 crystals, our DFT code's and VASP's mean charges of an element differed by 0.01 e in the median, and by about 0.3 e at most, in perchlorates, where our DFT code's match a calculation with all the electrons."}, "notes": ["A Bader charge is not an oxidation state: in a salt it's usually smaller, and in an alloy it also counts how the atoms share the space.", "Our own script averages the atoms' charges, and gives any maximum of the density on a bond between two like atoms of a non-metal or metalloid to those atoms.", "Electrons between the atoms, as in an electride, count as an atom's unless the density has a maximum there.", "The remaining notes are on the crystal's structure and ground state.", "r²SCAN can give a metal moments that are too large, or that the real one lacks, and can choose the wrong order."], "structure": {"cell": {"a": 3.137, "b": 6.652, "c": 8.338}, "sites": [["La", "2a", 0, 0, 0], ["Mn", "4j", 0.5, 0, 0.3436], ["B", "4h", 0, 0.1363, 0.5], ["B", "8l", 0, 0.2308, 0.3018]], "relaxed_in": "r²SCAN", "starting_structure": "a calculated one, made by putting other elements into a structure from the Materials Project or the Crystallography Open Database and relaxing it with the learned potential PET-OMat"}, "values": {"mean_charges_e": {"La": 1.49, "Mn": 0.8, "B": -0.51}, "mean_basin_volumes_Å3": {"La": 17.7, "Mn": 9.0, "B": 8.5}}, "ground_state": {"method": "r²SCAN", "program": "our DFT code", "energy_above_hull_meV_per_atom": 30, "magnetic_order": "antiferromagnetic"}, "run_times": {"this_property": ["Our DFT code, r²SCAN single point with Bader charges (18 atoms, 520 k-points, spin-polarised): 30 s on 16 vCPUs (AMD EPYC)."]}}